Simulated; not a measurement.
{"formula": "BiCuW2O8", "space_group": "P-1", "property": "point defect", "of": {"defect": "Eu on Bi's site"}, "method": {"name": "DD-RSH-CAM supercell at one k-point, with the atoms held where r²SCAN left them after a search in PBEsol, and corrected for its size", "program": "VASP 6.6.1, with our DFT code for the band gap and the permittivities, and pydefect 0.10.1 for the correction", "known_error": "Levels of a 4f shell weren't checked against measurement, but in r²SCAN Eu's lay 1.1 and 2.9 eV nearer the valence band, in two crystals, than an empirical model of spectra puts them."}, "notes": ["Charges from 0 to −2 were calculated, in a supercell of 60 atoms whose images lie 9.5 Å apart. There, at one mean-value k-point, away from Γ, VASP relaxed ten defect structures with PBEsol, and then, with r²SCAN, the best at each charge that the defect held. A relaxation stops, often at its first step in the second functional, once it is predicted to gain under 4 meV more in the first or 8 meV in the second, and that gain is counted. One that runs out of steps may have up to 50 meV left. The size correction (after Kumagai and Oba) uses a static permittivity of 20 to 78 by axis.", "Each charge's spin was set by Hund's rule. An electron that might trap itself beside it wasn't sought.", "The remaining notes are on the crystal's structure and ground state.", "A measured crystal that otherwise matches it is reported with a distortion to a lower symmetry, which the calculated one lacks.", "r²SCAN binds monovalent Cu in oxides too weakly against divalent Cu and the metal, by about 0.1 eV for each Cu atom in our test against measurement. So it makes Cu₂O unstable against CuO and Cu, though the real one is stable.", "r²SCAN puts Cu's and Ag's filled d levels too high, so such a compound's gap is typically 0.8 to 1.5 eV too narrow, and can close.", "With spin–orbit coupling a gap in r²SCAN is usually too narrow, so it needn't be nearer the real one than the gap without."], "caution": "Some of these results are doubtful; see the notes after them.", "structure": {"cell": {"a": 5.01, "b": 6.052, "c": 6.161, "alpha": 109.45, "beta": 92.08, "gamma": 112.49}, "sites": [["Bi", "1a", 0, 0, 0], ["Cu", "1f", 0.5, 0, 0.5], ["W", "2i", 0.2443, 0.4767, 0.6667], ["O", "2i", 0.003, 0.254, 0.7759], ["O", "2i", 0.032, 0.6899, 0.6623], ["O", "2i", 0.4608, 0.2968, 0.5227], ["O", "2i", 0.4965, 0.7255, 0.9244]], "relaxed_in": "r²SCAN", "starting_structure": "a measured one from the Crystallography Open Database"}, "values": {"stable_charges": null, "transition_levels": null}, "ground_state": {"method": "r²SCAN", "program": "our DFT code", "energy_above_hull_meV_per_atom": 28, "magnetic_order": "none"}, "notes_on_the_results": {"notes": ["VASP then ran DD-RSH-CAM on two of the defect's structures and on the perfect cell, with the atoms held. Those are the states that were stable in r²SCAN or might become so, with any other spin that lay lowest in PBEsol but that neither of the two could hold, and the hybrid hasn't tested any other charge. The valence-band top is the perfect cell's highest level, moved by r²SCAN's step from its k-point to the true top, and the gap of 3.2 eV is DD-RSH-CAM's by our DFT code. These values leave out spin–orbit coupling, which narrows the ground state's gap by 0.41 eV. DD-RSH-CAM's share of exact exchange falls from 100% at short range to 17% at long range, which is the inverse of the crystal's electronic permittivity, and is half way between at 0.4 Å. Where a band edge is made of d levels whose shell isn't full, DD-RSH-CAM's gap can be far too wide: by 1 to 3 eV in the monoxides from MnO to NiO (Liu et al., 2020, J. Phys.: Condens. Matter 32, 015502). In our tests it is 0.7 eV too wide in TiO₂, whose shell is empty, and in LiCoO₂, whose cobalt has no moment, it is 6.5 eV where HSE06 gives 4.2. In our tests DD-RSH-CAM gives Cu₂O its measured gap, but makes those of CuCl, CuBr and CuI 0.5 to 0.8 eV too wide.", "Its levels in DD-RSH-CAM aren't settled, since not every run finished soundly.", "Counting from the valence-band top, the study from r²SCAN's energies, in HSE06's gap of 2.3 eV, has (0/−1) at 1.20 eV. That puts (0/−1) 1.15 eV below HSE06's conduction-band bottom.", "These further numbers aren't settled. DD-RSH-CAM has only a state at a charge of −1, and so no level.", "The remaining notes are on the crystal's structure and ground state.", "The crystal's relaxation began in space group P1 with 12 atoms in the primitive cell, and ended within 0.03 Å of the higher symmetry of space group P-1."]}, "run_times": {"this_property": ["Our DFT code, r²SCAN DFPT permittivity and Born charges with their ground state (12 atoms, 150 k-points, further k-points of its own for the field's response): 38 s on 16 vCPUs (AMD EPYC).", "Our DFT code, RPA@r²SCAN dielectric matrix at one q-point with its ground state (12 atoms, 4 k-points, 667 empty bands, 150 eV screening cutoff): 22 s on 16 vCPUs (AMD EPYC).", "Our DFT code, DD-RSH-CAM single point (12 atoms, 120 k-points): 4.9 min on 16 vCPUs (AMD EPYC).", "Our DFT code, DD-RSH-CAM's screened stand-in single point with band energies (12 atoms, 120 k-points, bands at 5 k-points): 5.7 min on 16 vCPUs (AMD EPYC).", "Our DFT code, r²SCAN single point (12 atoms, 64 k-points): 11 s on 4 vCPUs (AMD EPYC).", "Our DFT code, r²SCAN single point (12 atoms, 240 k-points): 10 s on 16 vCPUs (AMD EPYC).", "Our DFT code, HSE06 single point with band energies (12 atoms, 120 k-points, bands at 5 k-points): 4.8 min on 16 vCPUs (AMD EPYC).", "Our DFT code, r²SCAN single point with band energies (12 atoms, 120 k-points, bands at 4 k-points): 25 s on 4 vCPUs (AMD EPYC).", "Our DFT code, r²SCAN DFPT Γ-point phonons, permittivity and Born charges with their ground state (12 atoms, 150 k-points, further k-points of its own for the field's response): 81 s on 16 vCPUs (AMD EPYC).", "pydefect, finite-size charge corrections, 10 runs: 1 to 3 s each on 4 vCPUs, summing to 22 s.", "Its runs, timed or not, include those on the perfect crystal, and the semilocal search for the defect's structures."]}}